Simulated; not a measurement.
{"formula": "ZrTi3Ru2", "space_group": "P4/mmm", "property": "relaxed structure and formation energy", "method": {"name": "r²SCAN", "program": "dft", "known_error": "On alloys and other crystals with few anions or none in our tests, it missed measured formation enthalpies by 0.05 eV per atom and volumes by 1.5% on average. Its competing phases and elements may have used any of our builds. Put on one zero, their energies agreed within 0.13 meV per atom in nine of ten, but about one magnetic run in fifty ended in another state."}, "notes": ["A learned potential took the relaxation's first steps, and DFT finished it. No distortion of lower symmetry was looked for, except any that an order of spins or orbitals brings, so the crystal may be unstable against one.", "The hull is built from a list of measured and predicted phases of these elements, in the same method. Most of those were relaxed by a learned potential and then loosely by DFT, which in a few left the potential's cell as it was.", "In our tests the cohesive energies of 22 transition metals missed by 0.4 eV per atom on average, and a compound carries its elements' errors in proportion.", "The states at the Fermi level are averaged over about 0.1 eV.", "A label such as Ti1 counts that element's sites, in the structure's order.", "The formation energy is relative to ω-Zr (lower in r²SCAN than its usual form), ω-Ti (lower in r²SCAN than its usual form) and hcp Ru.", "Our list of phases has no other structure of this formula, so none was compared."], "structure": {"cell": {"a": 3.09, "c": 10.153}, "sites": [["Zr", "1a", 0, 0, 0], ["Ti", "1d", 0.5, 0.5, 0.5], ["Ti", "2h", 0.5, 0.5, 0.202], ["Ru", "2g", 0, 0, 0.3487]], "relaxed_in": "r²SCAN", "before_relaxation": {"source": "a calculated one from the Alexandria database", "space_group": "P4/mmm", "cell": {"a": 3.103, "c": 10.169}, "sites": [["Zr", "1a", 0, 0, 0], ["Ti", "1d", 0.5, 0.5, 0.5], ["Ti", "2h", 0.5, 0.5, 0.2002], ["Ru", "2g", 0, 0, 0.348]]}}, "values": {"formation_energy_eV_per_atom": -0.53, "energy_above_hull_meV_per_atom": 43, "cohesive_energy_eV_per_atom": 5.92, "band_gap_eV": 0.0, "states_at_fermi_level_per_eV_per_atom": 0.63, "unenhanced_sommerfeld_coefficient_mJ_per_K2_per_mol_of_atoms": 1.48, "density_g_per_cm3": 7.48, "volume_Å3_per_atom": 16.16, "magnetic_order": "none", "dimensions_of_bonding": 3, "is_polar": false, "nearest_neighbours_Å": {"Ti–Ru": 2.64, "Zr–Ti": 3.0}, "neighbours": {"Zr": "8 Ti at 3.00 Å and 4 Zr at 3.09 Å", "Ti1": "8 Ru at 2.67 Å and 6 Ti (2 at 3.03 and 4 at 3.09 Å)", "Ti2": "4 Ru at 2.64 Å, 4 Zr at 3.00 Å and 5 Ti (1 at 3.03 and 4 at 3.09 Å)", "Ru": "8 Ti (4 at 2.64 and 4 at 2.67 Å) and 5 Ru (1 at 3.07 and 4 at 3.09 Å)"}, "shortest_distances_of_other_pairs_Å": {"Zr–Ru": 3.54}, "lowest_mixture_of_other_formulas": [{"formula": "Ti3Ru2", "space_group": "I4/mmm", "share_of_atoms": 0.833, "formation_energy_eV_per_atom": -0.688, "structure_is_from": "our own calculations"}, {"formula": "Zr", "share_of_atoms": 0.167}], "energy_above_that_mixture_meV_per_atom": 43}, "notes_on_the_results": {"notes": ["No lower state came from starting with parallel or opposed spins."]}, "run_times": {"relaxation_and_ground_state": ["The learned potential PET-MAD, first guess at the structure, which DFT may not use (6 atoms): 10 s on 4 vCPUs (AMD EPYC).", "r²SCAN single point, 12 runs: from 8 s (6 atoms, 324 k-points, light settings) to 34 s (12 atoms, 200 k-points, spin-polarised, light settings) on 4 vCPUs (AMD EPYC), summing to 3.3 min.", "r²SCAN relaxation (6 atoms, 392 k-points, 6 steps): 18 s on 4 vCPUs (AMD EPYC).", "r²SCAN single point with band energies (6 atoms, 486 k-points, bands at 234 k-points): 20 s on 4 vCPUs (AMD EPYC).", "Together these used 16 vCPU-minutes."]}}